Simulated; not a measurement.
{"formula": "VNi3", "space_group": "I4/mmm", "property": "formation and cohesive energy", "units": {"formation energy": "eV per atom", "cohesive energy": "eV per atom"}, "notes": ["The measured volume is a single paper's, mostly at room temperature, and other papers' can differ from it by 1 or 2%.", "These energies are for 0 K, without zero-point motion, and without spin–orbit coupling unless their method names it.", "The starting structure is a measured one from the Crystallography Open Database, with 4 atoms in the primitive cell.", "Each ground state has the lowest of a few collinear magnetic orders, which needn't be the real crystal's.", "A method without structure_from relaxed the crystal itself. Its time sums all of its runs on this crystal, with any search of magnetic orders. A method with structure_from starts from that ground state, whose runs its time leaves out, and so does one with relaxed_again_from, which then relaxes the crystal by its own method. Runs on elements and free atoms, which many crystals share, are mostly left out too. Machines differ, so like runs' times can differ severalfold. K-points are counted before symmetry."], "calculated": {"learned potentials": [{"method": "MACE-MPA-0 (a learned potential that was trained on PBE), at its own relaxed structure and not DFT's", "program": "UPET 0.3.1; MACE 0.3.16; ASE 3.30", "values": {"formation energy": -0.246}, "vCPU_hours": 0.44, "longest_run": "The learned potentials MACE-MPA-0, PET-MAD, PET-OMat and PET-OMATPES, relaxation in each (24 atoms): 39 s on 4 vCPUs (AMD EPYC)", "time_is_shared_with": ["PET-OMATPES", "PET-OMat"]}, {"method": "PET-OMat (a learned potential that was trained on PBE), at its own relaxed structure and not DFT's", "program": "UPET 0.3.1; MACE 0.3.16; ASE 3.30", "values": {"formation energy": -0.237}, "vCPU_hours": 0.44, "longest_run": "The learned potentials MACE-MPA-0, PET-MAD, PET-OMat and PET-OMATPES, relaxation in each (24 atoms): 39 s on 4 vCPUs (AMD EPYC)", "time_is_shared_with": ["PET-OMATPES", "MACE-MPA-0"]}, {"method": "PET-OMATPES (a learned potential that was trained on r²SCAN), at its own relaxed structure and not DFT's", "program": "UPET 0.3.1; MACE 0.3.16; ASE 3.30", "values": {"formation energy": -0.22}, "vCPU_hours": 0.44, "longest_run": "The learned potentials MACE-MPA-0, PET-MAD, PET-OMat and PET-OMATPES, relaxation in each (24 atoms): 39 s on 4 vCPUs (AMD EPYC)", "time_is_shared_with": ["PET-OMat", "MACE-MPA-0"]}], "the local density approximation": [{"method": "LDA", "program": "our DFT code", "notes": ["Its PAW files were made for PBE, and in tests two programs' LDA formation energies typically differed by 0.01 eV per atom, and by 0.02 in oxides."], "values": {"formation energy": -0.289}, "volume_above_measured_percent": -7.8, "magnetic_order": "none", "vCPU_hours": 0.087, "longest_run": "Our DFT code, LDA relaxation (4 atoms, 5,488 k-points, 4 steps): 13 s on 4 vCPUs (AMD EPYC)"}], "GGAs": [{"method": "AM05", "program": "VASP 6.6.1", "values": {"formation energy": -0.269}, "volume_above_measured_percent": -5.1, "magnetic_order": "none"}, {"method": "BLYP", "program": "our DFT code", "values": {"formation energy": -0.24}, "volume_above_measured_percent": 3.6, "magnetic_order": "none", "vCPU_hours": 0.097, "longest_run": "Our DFT code, BLYP relaxation (4 atoms, 4,500 k-points, 4 steps): 15 s on 4 vCPUs (AMD EPYC)"}, {"method": "PBE", "program": "VASP 6.6.1", "values": {"formation energy": -0.25}, "volume_above_measured_percent": -0.6, "magnetic_order": "none"}, {"method": "PBE", "program": "our DFT code", "values": {"formation energy": -0.249}, "volume_above_measured_percent": -0.7, "magnetic_order": "none", "vCPU_hours": 0.092, "longest_run": "Our DFT code, PBE relaxation (4 atoms, 4,800 k-points, 4 steps): 16 s on 4 vCPUs (AMD EPYC)"}, {"method": "PBEsol", "program": "our DFT code", "values": {"formation energy": -0.27}, "volume_above_measured_percent": -4.8, "magnetic_order": "none", "vCPU_hours": 0.086, "longest_run": "Our DFT code, PBEsol relaxation (4 atoms, 4,800 k-points, 4 steps): 12 s on 4 vCPUs (AMD EPYC)"}, {"method": "PBEsol", "program": "VASP 6.6.1", "values": {"formation energy": -0.271}, "volume_above_measured_percent": -4.7, "magnetic_order": "none"}, {"method": "revPBE", "program": "our DFT code", "values": {"formation energy": -0.239}, "volume_above_measured_percent": 1.1, "magnetic_order": "none", "vCPU_hours": 0.094, "longest_run": "Our DFT code, revPBE relaxation (4 atoms, 4,800 k-points, 4 steps): 16 s on 4 vCPUs (AMD EPYC)"}, {"method": "RPBE", "program": "our DFT code", "values": {"formation energy": -0.235}, "volume_above_measured_percent": 1.8, "magnetic_order": "none", "vCPU_hours": 0.097, "longest_run": "Our DFT code, RPBE relaxation (4 atoms, 4,800 k-points, 4 steps): 16 s on 4 vCPUs (AMD EPYC)"}], "GGAs with dispersion forces": [{"method": "BEEF-vdW", "program": "VASP 6.6.1", "values": {"formation energy": -0.224}, "volume_above_measured_percent": 0.8, "magnetic_order": "none"}, {"method": "optB86b-vdW", "program": "VASP 6.6.1", "values": {"formation energy": -0.262}, "volume_above_measured_percent": -3.0, "magnetic_order": "none"}, {"method": "optB88-vdW", "program": "VASP 6.6.1", "values": {"formation energy": -0.258}, "volume_above_measured_percent": -1.3, "magnetic_order": "none"}, {"method": "PBE+D3", "program": "our DFT code", "values": {"formation energy": -0.261}, "volume_above_measured_percent": -4.2, "magnetic_order": "none", "vCPU_hours": 0.09, "longest_run": "Our DFT code, PBE+D3 relaxation (4 atoms, 4,800 k-points, 4 steps): 12 s on 4 vCPUs (AMD EPYC)"}, {"method": "rev-vdW-DF2", "program": "VASP 6.6.1", "values": {"formation energy": -0.263}, "volume_above_measured_percent": -2.6, "magnetic_order": "none"}, {"method": "revPBE+D3", "program": "our DFT code", "values": {"formation energy": -0.263}, "volume_above_measured_percent": -5.7, "magnetic_order": "none", "vCPU_hours": 0.094, "longest_run": "Our DFT code, revPBE+D3 relaxation (4 atoms, 4,800 k-points, 4 steps): 14 s on 4 vCPUs (AMD EPYC)"}, {"method": "rVV10", "program": "VASP 6.6.1", "values": {"formation energy": -0.246}, "volume_above_measured_percent": 0.8, "magnetic_order": "none"}, {"method": "vdW-DF-cx", "program": "VASP 6.6.1", "values": {"formation energy": -0.268}, "volume_above_measured_percent": -4.3, "magnetic_order": "none"}, {"method": "vdW-DF2", "program": "VASP 6.6.1", "values": {"formation energy": -0.225}, "volume_above_measured_percent": 6.4, "magnetic_order": "none"}, {"method": "vdW-DF3-opt2", "program": "VASP 6.6.1", "values": {"formation energy": -0.264}, "volume_above_measured_percent": -3.0, "magnetic_order": "none"}, {"method": "BEEF-vdW, with its ensemble's spread", "program": "VASP 6.6.1", "relaxed_again_from": "r²SCAN", "uncertainty_of_the_calculation": {"formation energy": 0.03}, "values": {"formation energy": -0.224}}], "meta-GGAs": [{"method": "LAK", "program": "VASP 6.6.1", "values": {"formation energy": -0.095}, "volume_above_measured_percent": 0.3, "magnetic_order": "none", "notes_on_the_results": {"notes": ["Its formation energy is from bcc V (space group Im-3m, antiferromagnetic in LAK, unlike the real metal) and ferromagnetic fcc Ni (space group Fm-3m)."]}}, {"method": "MS2", "program": "VASP 6.6.1", "values": {"formation energy": -0.214}, "volume_above_measured_percent": -4.6, "magnetic_order": "none"}, {"method": "OFR2", "program": "VASP 6.6.1", "notes": ["In our tests this functional took one or more elements, which it isn't run on, to energies that seem too low by over 0.1 eV per atom. A compound could do the same."], "values": {"formation energy": -0.26}, "volume_above_measured_percent": -4.7, "magnetic_order": "none"}, {"method": "revTPSS", "program": "VASP 6.6.1", "notes": ["In our tests this functional took one or more elements, which it isn't run on, to energies that seem too low by over 0.1 eV per atom. A compound could do the same."], "values": {"formation energy": -0.257}, "volume_above_measured_percent": -5.0, "magnetic_order": "none"}, {"method": "r²SCAN", "program": "our DFT code", "values": {"formation energy": -0.223, "cohesive energy": 4.88}, "volume_above_measured_percent": -4.0, "magnetic_order": "none", "vCPU_hours": 0.15, "longest_run": "Our DFT code, r²SCAN relaxation (4 atoms, 4,800 k-points, 7 steps): 10 s on 16 vCPUs (AMD EPYC)"}, {"method": "r²SCAN", "program": "VASP 6.6.1", "values": {"formation energy": -0.225, "cohesive energy": 4.86}, "volume_above_measured_percent": -4.2, "magnetic_order": "none"}, {"method": "r²SCAN", "program": "ABINIT 10.8.3", "values": {"formation energy": -0.22}, "volume_above_measured_percent": -3.5, "magnetic_order": "none"}, {"method": "r²SCAN+D3", "program": "our DFT code", "values": {"formation energy": -0.23}, "volume_above_measured_percent": -5.5, "magnetic_order": "none", "vCPU_hours": 0.18, "longest_run": "Our DFT code, r²SCAN+D3 single point (8 atoms, 500 k-points, spin-polarised, light settings): 14 s on 16 vCPUs (Intel Xeon)"}, {"method": "r²SCAN+D4", "program": "our DFT code", "values": {"formation energy": -0.225}, "volume_above_measured_percent": -4.8, "magnetic_order": "none", "vCPU_hours": 0.2, "longest_run": "Our DFT code, r²SCAN+D4 single point (8 atoms, 500 k-points, spin-polarised, light settings): 17 s on 16 vCPUs (Intel Xeon)"}, {"method": "r²SCAN+rVV10", "program": "our DFT code", "values": {"formation energy": -0.228, "cohesive energy": 5.14}, "volume_above_measured_percent": -4.9, "magnetic_order": "none", "vCPU_hours": 0.22, "longest_run": "Our DFT code, r²SCAN+rVV10 single point (8 atoms, 500 k-points, spin-polarised, light settings): 18 s on 16 vCPUs (Intel Xeon)"}, {"method": "r²SCAN-L", "program": "VASP 6.6.1", "notes": ["In our tests this functional took one or more elements, which it isn't run on, to energies that seem too low by over 0.1 eV per atom. A compound could do the same."], "values": {"formation energy": -0.226}, "volume_above_measured_percent": -2.0, "magnetic_order": "none"}], "hybrid functionals": [{"method": "HSE06", "program": "our DFT code", "notes": ["Elemental Ni's magnetic order and energy are in doubt, since its d orbitals have several states. In our tests in HSE06, a ferromagnet of lower symmetry lay 0.05 eV per atom below the cubic one that was compared."], "values": {"formation energy": -0.107}, "volume_above_measured_percent": -4.9, "magnetic_order": "none", "vCPU_hours": 2.1, "longest_run": "Our DFT code, HSE06 single point (4 atoms, 600 k-points, spin-polarised): 3.2 min on 16 vCPUs (AMD EPYC)", "notes_on_the_results": {"notes": ["Its formation energy is from bcc V (space group Im-3m, ferromagnetic in the lowest state that our search found in HSE06, unlike the real metal; the moments lower it by about 35 meV per atom) and fcc Ni (space group Fm-3m, antiferromagnetic in the lowest state that our search found in HSE06, unlike the real metal)."]}}, {"method": "HSEsol", "program": "our DFT code", "notes": ["Elemental Ni's magnetic order and energy are in doubt, since its d orbitals have several states. In our tests in HSE06, a ferromagnet of lower symmetry lay 0.05 eV per atom below the cubic one that was compared."], "values": {"formation energy": -0.163}, "volume_above_measured_percent": -6.8, "magnetic_order": "ferrimagnetic", "vCPU_hours": 9.0, "longest_run": "Our DFT code, HSEsol relaxation (4 atoms, 600 k-points, spin-polarised, 5 steps): 17 min on 16 vCPUs (Intel Xeon)", "notes_on_the_results": {"notes": ["Its formation energy is from bcc V (space group Im-3m, ferromagnetic in the lowest state that our search found in HSEsol, unlike the real metal) and ferromagnetic fcc Ni (space group Fm-3m)."]}}, {"method": "r²SCAN0", "program": "our DFT code", "notes": ["Elemental Ni's magnetic order and energy are in doubt, since its d orbitals have several states. In our tests in HSE06, a ferromagnet of lower symmetry lay 0.05 eV per atom below the cubic one that was compared."], "values": {"formation energy": -0.002}, "volume_above_measured_percent": -3.5, "magnetic_order": "ferrimagnetic", "vCPU_hours": 8.8, "longest_run": "Our DFT code, r²SCAN0 relaxation (4 atoms, 600 k-points, spin-polarised, 4 steps): 15 min on 16 vCPUs (Intel Xeon)", "notes_on_the_results": {"notes": ["Its formation energy is from bcc V (space group Im-3m, ferromagnetic in the lowest state that our search found in r²SCAN0, unlike the real metal) and fcc Ni (space group Fm-3m, antiferromagnetic in the lowest state that our search found in r²SCAN0, unlike the real metal)."]}}], "the RPA": [{"method": "RPA", "program": "VASP 6.6.1", "structure_from": "r²SCAN", "uncertainty_of_the_calculation": {"formation energy": 0.05}, "notes": ["The RPA's orbitals, r²SCAN's and not PBEsol's, were chosen here partly because they matched measured energies and volumes slightly better, in tests that may have included this crystal."], "values": {"formation energy": -0.21}}]}, "without_a_value": [{"methods": ["HSE06+D3 in our DFT code"], "why": "It gave no result. The electrons did not reach self-consistency."}, {"methods": ["PBE+U in our DFT code"], "why": "Our set-up doesn't run it: PBE+U's Hubbard U and elements' energies were fitted to oxides, and don't hold in an alloy."}, {"methods": ["SCAN in VASP"], "why": "Our set-up doesn't run it."}, {"methods": ["AFQMC on cohesion, on r²SCAN in our DFT code"], "why": "Our set-up doesn't run it: This set-up of AFQMC has no energy for a free atom of Ni."}, {"methods": ["diffusion Monte Carlo on cohesion, on r²SCAN in our DFT code"], "why": "Our set-up doesn't run it: As it's set up here, diffusion Monte Carlo takes only an insulator without moments, and this crystal isn't one."}]}